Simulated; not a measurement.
{"formula": "BaTiO3", "space_group": "Pm-3m", "property": "the elastic constants, and the bulk, shear and Young's moduli", "method": {"name": "small strains, starting from the crystal as relaxed in vdW-DF-cx", "program": "VASP 6.6.1", "run_in": "vdW-DF-cx", "as_run": ["VASP strained the relaxed crystal, in vdW-DF-cx."], "in_general": "The cell is strained slightly along each independent direction, its atoms are relaxed, and the elastic constants are read from the stresses, in the ground state's own method and magnetic order. The moduli are Hill's means for a dense polycrystal at 0 K. They say how a perfect crystal gives at first, and nothing of when it yields or breaks. Our DFT code, VASP or ABINIT gives the forces and stresses, and our own scripts fit the constants to them. Outside our DFT code they also relax the atoms, and they correct VASP's stress for its cutoff."}, "notes": ["VASP strained the relaxed crystal, in vdW-DF-cx."], "values": {"bulk_modulus_in_GPa": 178, "shear_modulus_in_GPa": 118, "Young's_modulus_in_GPa": 289}, "structure": {"cell": {"a": 3.978}, "sites": [["Ba", "1a", 0, 0, 0], ["Ti", "1b", 0.5, 0.5, 0.5], ["O", "3c", 0, 0.5, 0.5]], "relaxed_in": "vdW-DF-cx", "starting_structure": "a calculated one from the Materials Project"}, "notes_on_the_results": {"notes": ["Elastic constants in GPa (atoms relaxed under strains of about 1%): C₁₁ = 317, C₁₂ = 109, C₄₄ = 127.", "A polycrystal, by Hill's mean: bulk modulus 178 GPa, shear modulus 118 GPa, Young's modulus 289 GPa, Poisson's ratio 0.23."]}, "run_times": {"this_calculation": ["The learned potential PET-OMat, finite-difference Hessian to precondition DFT's relaxation, 2 runs (5 atoms): 1 to 2 s each on 4 vCPUs (AMD EPYC).", "VASP, vdW-DF-cx relaxation in a fixed cell for the elastic constants, 2 runs (5 atoms, 250 k-points, 1 step): 30 to 33 s each on 16 vCPUs.", "Together these used 17 vCPU-minutes."]}}